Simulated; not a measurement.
{"formula": "La3SiTe2", "space_group": "Fddd", "property": "relaxed structure and formation energy", "method": {"name": "r²SCAN+rVV10", "program": "dft", "known_error": "On compounds with a large volume per atom in our tests, it missed measured formation enthalpies by 0.06 eV per atom and volumes by 1.7% on average. Its competing phases and elements may have used any of our builds. Put on one zero, their energies agreed within 0.13 meV per atom in nine of ten, but about one magnetic run in fifty ended in another state."}, "notes": ["A learned potential took the relaxation's first steps, and DFT finished it. No distortion of lower symmetry was looked for, except any that an order of spins or orbitals brings, so the crystal may be unstable against one.", "The values with spin–orbit coupling rest on a further run, with no atom moved. All the others leave it out.", "The hull is built from a list of measured and predicted phases of these elements, in the same method. Most of those were relaxed by a learned potential and then loosely by DFT, which in a few left the potential's cell as it was.", "The states at the Fermi level are averaged over about 0.1 eV.", "A label such as La1 counts that element's sites, in the structure's order.", "The formation energy is relative to double hcp La, diamond Si and trigonal Te.", "Our list of phases has no other structure of this formula, so none was compared."], "structure": {"origin_choice": 2, "cell": {"a": 9.098, "b": 12.803, "c": 27.029}, "sites": [["La", "16e", 0.3521, 0.125, 0.125], ["La", "32h", 0.1142, 0.3645, 0.2125], ["Si", "16g", 0.125, 0.125, 0.0414], ["Te", "16g", 0.125, 0.125, 0.3776], ["Te", "16g", 0.125, 0.125, 0.5443]], "relaxed_in": "r²SCAN+rVV10", "before_relaxation": {"source": "a calculated one from the Alexandria database", "space_group": "Fddd", "origin_choice": 2, "cell": {"a": 9.101, "b": 12.829, "c": 27.089}, "sites": [["La", "16e", 0.352, 0.125, 0.125], ["La", "32h", 0.1141, 0.3642, 0.2126], ["Si", "16g", 0.125, 0.125, 0.0414], ["Te", "16g", 0.125, 0.125, 0.3776], ["Te", "16g", 0.125, 0.125, 0.5443]]}}, "values": {"formation_energy_eV_per_atom": -1.576, "energy_above_hull_meV_per_atom": 0, "cohesive_energy_eV_per_atom": 5.33, "band_gap_eV": 0.0, "states_at_fermi_level_per_eV_per_atom": 0.38, "unenhanced_sommerfeld_coefficient_mJ_per_K2_per_mol_of_atoms": 0.89, "density_g_per_cm3": 5.91, "volume_Å3_per_atom": 32.8, "magnetic_order": "none", "formation_energy_with_spin_orbit_eV_per_atom": -1.573, "band_gap_with_spin_orbit_eV": 0.0, "states_at_fermi_level_with_spin_orbit_per_eV_per_atom": 0.38, "dimensions_of_bonding": 3, "is_polar": false, "nearest_neighbours_Å": {"La–Si": 3.05, "La–Te": 3.21}, "neighbours": {"La1": "2 Si at 3.06 Å and 4 Te (2 at 3.21 and 2 at 3.31 Å)", "La2": "2 Si at 3.05 and 3.07 Å and 4 Te at 3.25 to 3.34 Å", "Si": "6 La (2 at 3.05, 2 at 3.06 and 2 at 3.07 Å) [octahedron, angles 85 to 93°]", "Te1": "6 La (2 at 3.21, 2 at 3.27 and 2 at 3.30 Å) [TeLa₆ octahedron, angles 84 to 96°]", "Te2": "6 La (2 at 3.25, 2 at 3.31 and 2 at 3.34 Å) [TeLa₆ octahedron, angles 84 to 97°]"}, "lowest_mixture_of_other_formulas": [{"formula": "La4SiTe3", "space_group": "P2/c", "share_of_atoms": 0.889, "formation_energy_eV_per_atom": -1.651, "structure_is_by_analogy": true}, {"formula": "LaSi", "space_group": "Cmcm", "share_of_atoms": 0.111, "formation_energy_eV_per_atom": -0.824, "structure_is_from": "the Materials Project"}], "energy_above_that_mixture_meV_per_atom": -17}, "notes_on_the_results": {"notes": ["Through its 4 Te, each La shares edges with 5 La, and corners with 10 La (La–Te–La 84 to 178°). That count leaves out Si.", "The relaxed crystal is itself among the listed phases, one from Alexandria.", "No lower state came from starting with parallel spins."]}, "run_times": {"relaxation_and_ground_state": ["The learned potential PET-MAD, first guess at the structure, which DFT may not use (24 atoms): 16 s on 4 vCPUs (Intel Xeon).", "r²SCAN+rVV10 single point, 4 runs (24 atoms): from 35 s (48 k-points, light settings) to 79 s (15 k-points, spin-polarised) on 4 vCPUs, summing to 3.4 min.", "r²SCAN+rVV10 single point (24 atoms, 135 k-points): 25 s on 16 vCPUs (AMD EPYC).", "r²SCAN+rVV10 relaxation (24 atoms, 48 k-points, 5 steps): 32 s on 16 vCPUs (AMD EPYC).", "r²SCAN+rVV10 single point with band energies (24 atoms, 75 k-points, bands at 70 k-points): 64 s on 16 vCPUs (AMD EPYC).", "r²SCAN+rVV10 single point with density of states (24 atoms, 32 k-points, 256-point k-mesh for the density of states): 4 s on one H100 GPU.", "r²SCAN+rVV10+SOC single point with density of states (24 atoms, 32 k-points, 256-point k-mesh for the density of states): 6 s on one H100 GPU.", "Together these used 47 vCPU-minutes and 10 s of an H100."]}}